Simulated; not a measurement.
{"formula": "Cu3SbSe4", "space_group": "I-42m", "property": "relaxed structure and ground state", "method": {"name": "BEEF-vdW", "program": "VASP 6.6.1", "in_general": "The crystal is relaxed with density functional theory in VASP, a plane-wave PAW code, using BEEF-vdW, a nonlocal van der Waals functional that was trained on molecules, solids and surfaces, with spin. DFT starts from a learned potential's guess (PET-MAD or PET-OMat) where that lies near the starting structure, and from the starting structure too where the guess goes far. A few collinear magnetic orders are tried wherever a moment survives, and the relaxation keeps the starting symmetry unless such an order lowers it. All this is at 0 K, for perfectly ordered crystals, without zero-point energy, spin–orbit coupling or a Hubbard U. VASP gives the energies, forces and stresses, and our own optimiser moves the atoms and the cell, with the stress corrected for the finite cutoff."}, "structure": {"cell": {"a": 5.783, "c": 11.534}, "sites": [["Cu", "2a", 0, 0, 0], ["Cu", "4d", 0, 0.5, 0.25], ["Sb", "2b", 0, 0, 0.5], ["Se", "8i", 0.234, 0.234, 0.1336]], "relaxed_in": "BEEF-vdW", "starting_structure": "a measured one from the Crystallography Open Database", "before_relaxation": {"space_group": "I-42m", "cell": {"a": 5.661, "c": 11.28}, "sites": [["Cu", "2a", 0, 0, 0], ["Cu", "4d", 0, 0.5, 0.25], ["Sb", "2b", 0, 0, 0.5], ["Se", "8i", 0.2421, 0.2421, 0.1313]]}}, "values": {"volume_Å3_per_atom": 24.11, "density_g_per_cm3": 5.41, "formation_energy_eV_per_atom": -0.176, "band_gap_eV": 0.0, "magnetic_order": "none"}, "measured": ["Measured at an unlisted temperature: a = 5.661 Å and c = 11.280 Å (Zeitschrift für Kristallographie 209, 685, 1994; COD 8104120). The relaxed volume is 6.7% larger. In the measured cell, the relaxed fractional coordinates put every atom within 0.07 Å of its measured place."], "notes_on_the_results": {"notes": ["Relaxed Cu₃SbSe₄: space group I-42m, 8 atoms in the primitive cell, 24.11 Å³ per atom, 5.41 g/cm³", "Neighbours: Cu1 has 4 Se at 2.46 Å [CuSe₄ tetrahedron, angles 102 to 113°]. Cu2 has 4 Se at 2.45 Å [CuSe₄ tetrahedron, angles 107 to 114°]. Sb has 4 Se at 2.67 Å [SbSe₄ tetrahedron]. Se has 3 Cu (2 at 2.45 and 1 at 2.46 Å) and 1 Sb at 2.67 Å.", "Formation energy: −0.176 eV per atom, from fcc Cu (space group Fm-3m), rhombohedral Sb (space group R-3m) and trigonal Se (space group P3_121).", "Magnetism: no moments. No lower state came from starting with parallel spins.", "Band gap (BEEF-vdW): none, so it is a metal. The density of states at the Fermi level, averaged over about 0.1 eV, is 0.36 per eV per atom."]}, "run_times": {"this_calculation": ["VASP, BEEF-vdW single point, 4 runs (8 atoms): from 30 s (32 k-points, spin-polarised, light settings) to 55 s (147 k-points, spin-polarised, light settings) on 16 vCPUs, summing to 2.8 min.", "The learned potential PET-OMat, finite-difference Hessian to precondition DFT's relaxation (8 atoms): 7 s on 4 vCPUs (Intel Xeon).", "VASP, BEEF-vdW relaxation (8 atoms, 147 k-points, 3 steps): 2.5 min on 16 vCPUs (AMD EPYC).", "VASP, BEEF-vdW single point with band energies (8 atoms, 245 k-points, bands at 70 k-points): 3.2 min on 16 vCPUs (AMD EPYC).", "Together these used 2.3 vCPU-hours."]}}